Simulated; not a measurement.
{"formula": "Rb3Ce3TiS8", "space_group": "R-3m", "property": "band gap", "method": {"name": "HSE06, without phonons or spin–orbit coupling", "program": "dft", "known_error": "We have no test on such magnets, and in our tests on 44 magnetic insulators of 3d metals HSE06 missed the measured gap by 0.7 eV on average."}, "notes": ["The remaining notes are on the crystal's structure and ground state.", "r²SCAN leaves the 4f electron of trivalent Ce at the Fermi level, which can make an insulator a metal. A partly filled 4f shell has several states in r²SCAN, and a calculation can end in one that is up to 0.1 eV per atom above the lowest.", "r²SCAN+rVV10 can give a metal moments that are too large, or that the real one lacks, and can choose the wrong order."], "caution": "The crystal's structure or ground state is in some doubt; see the notes after the results.", "values": {"band_gap_eV": 2.06, "gap_type": "direct", "valence_top_at": "Γ", "conduction_bottom_at": "Γ", "least_direct_gap_eV": 2.06}, "structure": {"cell": {"a": 8.129, "c": 23.156}, "sites": [["Rb", "9d", 0.5, 0, 0.5], ["Ce", "9e", 0.5, 0, 0], ["Ti", "3a", 0, 0, 0], ["S", "6c", 0, 0, 0.2662], ["S", "18h", 0.1489, 0.8511, 0.0604]], "relaxed_in": "r²SCAN+rVV10", "starting_structure": "a calculated one from the Alexandria database"}, "ground_state": {"method": "r²SCAN+rVV10", "program": "dft", "energy_above_hull_meV_per_atom": 67, "band_gap_eV": 0.0, "magnetic_order": "ferromagnetic", "kind_of_order_is_decided_in_this_method": false}, "notes_on_the_results": {"notes": ["Both edges belong to the majority spin.", "HSE06 was started in more than one way, since it can stay in whichever state of an open shell it begins with.", "The run that is given began from a filling of the orbitals that a search in PBEsol+U had found, with a U on the d or f orbitals in its semilocal first stage alone.", "It ends 8.1 meV per atom below the state that HSE06 reaches from r²SCAN+rVV10's moments alone, on the same structure.", "The structure was relaxed as a metal's, since r²SCAN+rVV10 leaves it no gap.", "The remaining notes are on the crystal's structure and ground state.", "The magnetic order is undecided, since the lowest states are too close to rank with confidence.", "The magnetic order is in doubt, since the runs that ranked the orders may have filled the orbitals differently.", "The Ti ions lie on a symmetry axis and, by a rough count from the net moment, may have their d level partly filled, and no run started from a Jahn–Teller distortion that alternates from ion to ion. So r²SCAN+rVV10 could have missed a gap that needs such a distortion, or an order of the orbitals or charges."]}, "run_times": {"this_property": ["HSE06 single point with band energies (15 atoms, 50 k-points, bands at 4 k-points, spin-polarised): 24 min on 16 vCPUs (Intel Xeon).", "HSE06 single point with band energies (15 atoms, 50 k-points, bands at 4 k-points, spin-polarised): 8.6 min on 32 vCPUs (Intel Xeon).", "PBEsol+U single point (15 atoms, 9 k-points, spin-polarised): 2.9 min on 4 vCPUs (Intel Xeon).", "PBEsol+U single point (15 atoms, 9 k-points, spin-polarised): 11 s on 16 vCPUs (Intel Xeon).", "PBEsol+U search for the lowest filling of the orbitals (15 atoms, 9 k-points, spin-polarised, light settings): 4.1 min on 4 vCPUs (Intel Xeon).", "Together these used 11 vCPU-hours."]}}